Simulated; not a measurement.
{"formula": "CdS", "space_group": "F-43m", "property": "the elastic constants, and the bulk, shear and Young's moduli", "method": {"name": "small strains, starting from the crystal as relaxed in OFR2", "program": "VASP 6.6.1", "run_in": "OFR2", "as_run": ["VASP strained the relaxed crystal, in OFR2."], "in_general": "The cell is strained slightly along each independent direction, its atoms are relaxed, and the elastic constants are read from the stresses, in the ground state's own method and magnetic order. The moduli are Hill's means for a dense polycrystal at 0 K. They say how a perfect crystal gives at first, and nothing of when it yields or breaks. Our DFT code, VASP or ABINIT gives the forces and stresses, and our own scripts fit the constants to them. Outside our DFT code they also relax the atoms, and they correct VASP's stress for its cutoff."}, "notes": ["VASP strained the relaxed crystal, in OFR2."], "values": {"bulk_modulus_in_GPa": 63, "shear_modulus_in_GPa": 16, "Young's_modulus_in_GPa": 45}, "structure": {"cell": {"a": 5.836}, "sites": [["Cd", "4a", 0, 0, 0], ["S", "4c", 0.25, 0.25, 0.25]], "relaxed_in": "OFR2", "starting_structure": "a measured one from the Crystallography Open Database"}, "notes_on_the_results": {"notes": ["Elastic constants in GPa (atoms relaxed under strains of about 1%): C₁₁ = 74.3, C₁₂ = 56.9, C₄₄ = 24.4.", "A polycrystal, by Hill's mean: bulk modulus 62.7 GPa, shear modulus 16.2 GPa, Young's modulus 44.6 GPa, Poisson's ratio 0.38."]}, "run_times": {"this_calculation": ["The learned potential PET-OMat, finite-difference Hessian to precondition DFT's relaxation, 2 runs (2 atoms): 8 s each on 4 vCPUs (Intel Xeon).", "VASP, OFR2 relaxation in a fixed cell for the elastic constants, 2 runs (2 atoms, 7×7×7 k-mesh, 3 steps): 77 s each on 4 vCPUs (Intel Xeon).", "Together these used 11 vCPU-minutes."]}}